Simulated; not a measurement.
{"formula": "Mo3O4(PO4)3", "space_group": "P-1", "property": "refractive index and optical absorption", "method": {"name": "r²SCAN+U by independent particles, moved to HSE06's gap, without excitons, local fields, phonons or spin–orbit coupling", "program": "dft", "known_error": "We have no test on magnets, and in our tests on 54 other crystals with direct gaps over 1.2 eV, it missed the refractive index measured below the gap by 3% on average."}, "notes": ["In a magnet one shift for all transitions is crude, and those within an ion's own shell, which colour many such crystals, are missing.", "The onsets share the error of HSE06's gap. In our one test on a magnet of a 4d or 5d metal HSE06's gap was about 2 eV wider than the measured one, and in 44 magnetic insulators of 3d metals it missed by 0.7 eV on average.", "The remaining notes are on the crystal's structure and ground state.", "The gap in r²SCAN+U may be too narrow, but a U on Mo or W can also open a gap in a crystal that is really a metal.", "r²SCAN+U can choose the wrong magnetic order, or give one to a crystal that really has none.", "A U can give moments to a compound with one d electron that really has none, as it does the metal SrVO₃, and VO₂, whose ions really pair."], "caution": "Some of these results are doubtful; see the notes after them.", "values": {"refractive_index_at_long_wavelengths": 2.02, "electronic_permittivity": 4.07, "refractive_index_at_589_nm": 2.07, "refractive_index_at_589_nm_by_polarisation": {"nearly perpendicular to the bc plane": 1.97, "at 36° from c": 2.09, "at 46° from b": 2.15}, "birefringence_at_long_wavelengths": 0.182, "birefringence_at_589_nm": 0.18, "abbe_number": null, "onset_of_direct_absorption_at_1_per_μm_eV": 1.14, "onset_above_band_gap_eV": 0.03, "onset_of_direct_absorption_at_10_per_μm_eV": 3.53, "direct_absorption_at_589_nm_per_μm": 0.15, "efficiency_of_an_ideal_solar_cell_0.5_μm_thick_by_direct_absorption_percent": 18.7}, "structure": {"cell": {"a": 6.468, "b": 7.778, "c": 12.512, "alpha": 79.87, "beta": 77.28, "gamma": 81.47}, "sites": [["Mo", "2i", 0.0321, 0.1901, 0.1566], ["Mo", "2i", 0.1963, 0.2066, 0.5312], ["Mo", "2i", 0.4046, 0.7457, 0.1621], ["P", "2i", 0.048, 0.4888, 0.3165], ["P", "2i", 0.3131, 0.8478, 0.425], ["P", "2i", 0.4414, 0.8505, 0.8889], ["O", "2i", 0.0354, 0.6448, 0.7369], ["O", "2i", 0.0628, 0.2854, 0.025], ["O", "2i", 0.1196, 0.7536, 0.4797], ["O", "2i", 0.1307, 0.9704, 0.155], ["O", "2i", 0.1441, 0.3973, 0.6291], ["O", "2i", 0.175, 0.6091, 0.2156], ["O", "2i", 0.1553, 0.036, 0.6327], ["O", "2i", 0.2001, 0.4035, 0.3909], ["O", "2i", 0.2746, 0.8278, 0.824], ["O", "2i", 0.2659, 0.0471, 0.4096], ["O", "2i", 0.3396, 0.2281, 0.1646], ["O", "2i", 0.3749, 0.7575, 0.0089], ["O", "2i", 0.3905, 0.7975, 0.305], ["O", "2i", 0.3904, 0.4105, 0.8419], ["O", "2i", 0.4347, 0.0481, 0.8938], ["O", "2i", 0.4912, 0.7799, 0.4882]], "relaxed_in": "r²SCAN+U (U = 2.7 eV on Mo)", "starting_structure": "a calculated one from the Materials Project"}, "ground_state": {"method": "r²SCAN+U", "program": "dft", "energy_above_hull_meV_per_atom": 15, "magnetic_order": "ferromagnetic", "kind_of_order_is_decided_in_this_method": false}, "notes_on_the_results": {"notes": ["Every transition is moved up by 0.21 eV, which makes the least direct gap 1.11 eV, as in HSE06. That is also its band gap.", "The transition across r²SCAN+U's least direct gap, at Γ, is weak: its Kane energy 2|p|²/m is 0.07 eV, as a mean over polarisations. No transition at that point up to 3.0 eV higher has a mean Kane energy of 1 eV.", "Some polarisation reaches 1 per μm at 1.11 eV, but from 1.77 to 2.25 eV none does, and only at 2.91 eV do they all. The first polarisation lies at 46° from c and the last at 20° from a, 47° apart. In between, the strongest absorption falls back to 0.00 per μm, at 1.86 eV.", "Up to 8 eV, the mean ε₂, smoothed by 0.1 eV, has peaks of 0.59 at 1.4 eV, 1.8 at 3.8 eV, 3.4 at 4.9 eV and 2.7 at 7.1 eV.", "Light of 589 nm lies above the direct gap, so the index there is the real part of a complex one, which we haven't tested and which can change fast with the wavelength. The mean index rises by 0.1269 from 656 to 486 nm, for an Abbe number of 8.5, which doesn't count, since the crystal absorbs at or near those wavelengths.", "Sunlight (AM1.5G) offers 44.0 mA/cm² above the band gap of 1.11 eV, of which a film 500 nm thick on a mirror, with no reflection at its front, absorbs 25.4. With only the radiative loss of a perfect absorber with that gap, a film's efficiency would be 18.7%.", "A weaker band lies below the main absorption, and the onset at 1 per μm may be either's.", "HSE06 can hold up moments and open a false gap in a compound of a 4d or 5d metal that is really a metal, as many ruthenates and molybdates are.", "The remaining notes are on the crystal's structure and ground state.", "The magnetic order is undecided, since the lowest states are too close to rank with confidence.", "The gap depends on the order: in r²SCAN+U and on the same k-points, another state, with opposed spins and no net moment, has a gap that is 0.14 eV wider."]}, "run_times": {"this_property": ["HSE06 single point with band energies, 2 runs (44 atoms, 18 k-points, bands at 6 k-points, spin-polarised): 78 to 99 s each on 32 vCPUs (AMD EPYC).", "PBEsol+U single point, 2 runs (44 atoms, 4 k-points, spin-polarised): 12 to 18 s each on 4 vCPUs (AMD EPYC).", "PBEsol+U search for the lowest filling of the orbitals (44 atoms, 4 k-points, spin-polarised, light settings): 1.7 min on 4 vCPUs (AMD EPYC).", "r²SCAN+U single point with independent-particle optics (44 atoms, 90 k-points, 313 bands, k·p interpolation between the k-points, spin-polarised): 5.6 min on 16 vCPUs (AMD EPYC).", "r²SCAN+U single point with independent-particle optics (44 atoms, 90 k-points, 1 k-point for the optics, 86 empty bands, spin-polarised): 2.9 min on 16 vCPUs (AMD EPYC).", "Together these used 4.0 vCPU-hours."]}}